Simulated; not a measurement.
{"formula": "Pb4MgTiNb2O12", "space_group": "Pmm2", "property": "band gap", "method": {"name": "HSE06, without phonons or spin–orbit coupling, but for the values that name the coupling", "program": "dft", "known_error": "In our tests on 25 oxides of early transition metals to which it gave 2 to 4 eV, HSE06 missed the measured gap, mostly an edge of absorption, by 0.4 eV on average, and was usually too wide."}, "notes": ["Whether the gap is direct is left open, since the calculated cell is nearly 2 copies of a smaller one, whose bands it folds together.", "The change that spin–orbit coupling makes to the gap is from HSE06 made self-consistent with it."], "structure": {"cell": {"a": 5.718, "b": 7.947, "c": 5.818}, "sites": [["Pb", "2g", 0, 0.2451, 0], ["Pb", "2h", 0.5, 0.2304, 0.4947], ["Mg", "1a", 0, 0, 0.4502], ["Ti", "1d", 0.5, 0.5, 0.9716], ["Nb", "1b", 0, 0.5, 0.4716], ["Nb", "1c", 0.5, 0, 0.947], ["O", "2e", 0.248, 0, 0.1648], ["O", "2e", 0.2705, 0, 0.6753], ["O", "2f", 0.2497, 0.5, 0.165], ["O", "2f", 0.2534, 0.5, 0.675], ["O", "2g", 0, 0.26, 0.4023], ["O", "2h", 0.5, 0.2539, 0.9184]], "relaxed_in": "r²SCAN", "starting_structure": "a calculated one from the Materials Project"}, "values": {"band_gap_eV": 3.65, "gap_type": null, "least_direct_gap_eV": null, "band_gap_with_spin_orbit_eV": 3.58}, "ground_state": {"method": "r²SCAN", "program": "dft", "energy_above_hull_meV_per_atom": 19, "band_gap_eV": 2.87, "band_gap_with_spin_orbit_eV": 2.84, "magnetic_order": "none"}, "notes_on_the_results": {"notes": ["The remaining notes are on the crystal's structure and ground state.", "Another structure of this formula, one from the Materials Project in space group Cc, lies 6 meV per atom below the crystal."]}, "run_times": {"this_property": ["HSE06 single point with band energies (20 atoms, 32 k-points, bands at 2 k-points): 40 s on 16 vCPUs (AMD EPYC).", "HSE06 single point (20 atoms, 3×3×3 k-mesh): 13 s on 16 vCPUs (AMD EPYC).", "HSE06+SOC single point (20 atoms, 3×3×3 k-mesh): 95 s on 16 vCPUs (AMD EPYC).", "Together these used 39 vCPU-minutes."]}}